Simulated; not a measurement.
{"formula": "Y5In3", "space_group": "P6_3/mcm", "property": "optical response and colour of a metal", "method": {"name": "r²SCAN", "program": "dft", "known_error": "In our tests on 21 metals, its reflectance near 633 nm missed the measured one by 4 percentage points in the median, but by 19 to 28 in copper, TiN and AuAl₂, and in an earlier test by 38 in VN."}, "notes": ["The spectrum is that of independent particles, without local fields or spin–orbit coupling. The free electrons' damping isn't calculated, but taken as 0.1 eV. The transitions between bands are smeared by 0.1 eV, and their lifetimes, which would smooth peaks and dips, are left out.", "A reflectance is a flat surface's at normal incidence, and the colour is that of its mirror reflection in daylight. They and ε are means over polarisations. The film is free-standing and has that mean ε, and the sunlight is AM1.5G. The sphere is far smaller than the wavelength, and a value for a range is a mean over photon energy.", "The lowest plasmon is taken as the first energy at which ε₁ rises through zero with an ε₂ under 2, or under 5 if that zero is sharp. The strongest peak of energy loss can lie far higher. Over 8 eV ε₁ often grazes zero, so the plasmon can be many eV wide, and another zero could have counted. Its energy hasn't been tested against measurement."], "values": {"unscreened_plasma_energy_of_free_electrons_eV": 1.63, "polarisation_of_plasmon_and_onset": "none, as they are those of the mean ε", "lowest_plasmon_eV": 12.45, "interband_onset_eV": null, "reflectance_percent": {"450 nm": 40, "550 nm": 50, "633 nm": 58, "650 nm": 57}, "permittivity_at_633_nm": {"ε1": -4.7, "ε2": 18}, "interband_ε2": {"0.5 eV": 49, "0.75 eV": 30, "1 eV": 26, "1.25 eV": 22, "1.5 eV": 22, "2 eV": 16, "3 eV": 7.6, "5 eV": 10}, "plasmonic_quality_−ε1/ε2_at_633_nm": 0.26, "colour_CIELAB": {"L*": 77, "a*": 4, "b*": 12, "C*": 13}, "sunlight_absorbed_by_an_opaque_piece_percent": 48, "daylight_through_a_10_nm_film_percent": 37, "width_of_hyperbolic_range_eV": 0.0, "absorption_of_a_small_sphere_in_water_um2_per_um3": {"400 to 700 nm": 25, "700 to 1350 nm": 6.2}, "mean_interband_ε2_from_800_to_2500_nm": 28}, "structure": {"cell": {"a": 9.057, "c": 6.628}, "sites": [["Y", "4d", "1/3", "2/3", 0], ["Y", "6g", 0.2401, 0, 0.25], ["In", "6g", 0.5996, 0, 0.25]], "relaxed_in": "r²SCAN", "starting_structure": "a calculated one from the Open Quantum Materials Database"}, "ground_state": {"method": "r²SCAN", "program": "dft", "energy_above_hull_meV_per_atom": 21, "magnetic_order": "none"}, "notes_on_the_results": {"notes": ["The free electrons' plasma energy is 1.63 eV (1.6 across c and 1.7 along c). The mean ε₁ first rises through zero at 0.80 eV, but with an ε₂ of 28 that is too damped to count as a plasmon. The lowest zero that is sharp, or has little loss, is the plasmon at 12.45 eV.", "Up to 8 eV, the mean ε₂ of the transitions between bands has a local peak of 10 at 5.1 eV. It is already over 1 at 0.3 eV, the lowest energy that is looked at, so no onset is given. A clear window, in which it stays under 1 just above the plasmon, is looked for only where the plasmon lies under 5 eV.", "At 633 nm, depending on the polarisation, it reflects 55% across c and 63% along c, a contrast of 8 points.", "Between 0.5 and 5 eV, a small sphere of it in water absorbs with its most prominent peak at 3.76 eV, where its cross-section for each volume is 47 μm² per μm³ and ε is −0.51 + 6.2i for the polarisation that absorbs most. The sphere's plasmon needs ε₁ near −3.5 and a small ε₂.", "From 1.52 eV to 1.87 eV, ε₁ is negative for one polarisation and positive for another, and that is the widest of several such stretches. But to count as hyperbolic it has to be larger in size than ε₂ in both, and no such range is 0.05 eV wide. Within that stretch it comes nearest at 1.72 eV, where ε is 3.2 + 18i across c and −5.3 + 22i along c.", "The remaining notes are on the crystal's structure and ground state.", "Another structure of this formula, one built by analogy in space group I4/mcm, lies 18 meV per atom below the crystal."]}, "run_times": {"this_property": ["r²SCAN single point with independent-particle optics (16 atoms, 175 k-points, 177 empty bands): 70 min on 4 vCPUs (AMD EPYC)."]}}